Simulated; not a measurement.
{"material": "amorphous SiO₂/largely crystalline HfO₂ with an oxide layer of 50% Ba and 50% Rb", "family": "dipole layers between amorphous silica and largely crystalline hafnia", "design": {"dopant": "Ba", "codopant": "Rb", "share": 50}, "added_cations_1e14_per_cm2": {"Ba": 3.63, "Rb": 3.63}, "method": "Learned potentials made this structure. NEP89 quenched the two films, and PET-MAD relaxed them, and then, with every mass set to 25 u, melted the middle of the stack at 5000 K, held it at 3200 K for 4.5 ps, cooled it to 1400 K in 9 ps and then to 100 K, and relaxed it. r²SCAN at 500 eV (PAW, Γ point, dipole correction) then relaxed it for up to 12 steps, towards 0.12 eV/Å. Atoms tagged 0 stayed where the potentials put them, and those tagged 2 moved as one body. The undoped stacks' and crystalline oxides' values were calculated beforehand in the DFT code, with the same PAW files. A threshold shift is the vacuum step of a blank, which is the same stack with a layer of HfO₂, less this stack's.", "check_against_measurements": "This method missed its check: for six elements, differences between mean shifts were 0.32 V off, where 0.25 was allowed and predicting no change gives 0.44. That supports a large change's direction, and not its size. The other quantities are unchecked. No measured shift was compared for Ba. No measured shift was compared for Rb.", "limits": "There is no silicon channel, gate metal or fixed charge, and the layer was put at the interface by hand. The potentials have no explicit long-range electrostatics. PET-MAD's energies favour large dipoles more than r²SCAN's do, so it probably exaggerates differences between layers. The slab's free faces can set its gap. The melt's height is fixed by an assumed volume for each oxide, which the added thickness mostly repeats.", "note": "This is one small glass. Its step scatters from glass to glass by 0.6 to 1.2 V, depending on the layer, so only the mean of many is a prediction. A state's shares are as the DFT code divides it among the atoms, and another division would give other shares.", "zero_of_the_shifts": "The blank only adds HfO₂ to HfO₂, which should shift nothing, yet its vacuum step lies 0.26 ± 0.05 V from that of the stack with no layer, for an unknown cause. So the zero of these shifts is unsure by about that much, and those from the blank were mostly more negative than the measured ones.", "threshold_shift_of_all_cells_V": {"mean": -1.64, "standard_error": 0.106, "cells": 126, "mean_from_the_stack_with_no_layer": -1.378}, "r2SCAN": {"vacuum_step_hafnia_less_silica_eV": 0.241, "slab_gap_eV": 3.846, "highest_filled_state_shares": {"O": 0.95, "Si": 0.0, "Hf": 0.05, "Ba": 0.0, "Rb": 0.0}, "lowest_empty_state_shares": {"O": 0.69, "Si": 0.17, "Hf": 0.01, "Ba": 0.08, "Rb": 0.06}, "threshold_shift_V": -1.606, "largest_force_left_eV_per_angstrom": 0.406, "dopants": {"Ba": {"effective_coordination_number": 4.71, "oxygen_bond_angstrom": 2.639, "share_of_its_oxygens_on_Si": 0.58, "share_of_its_oxygens_on_Hf": 0.47}, "Rb": {"effective_coordination_number": 5.84, "oxygen_bond_angstrom": 2.921, "share_of_its_oxygens_on_Si": 0.68, "share_of_its_oxygens_on_Hf": 0.47}}, "Si_O_Si_bridges": 42, "oxygens_on_one_Si": 13, "O_O_bonds": 0}, "structure_from_the_learned_potentials": {"cell_angstrom": [10.5, 10.5, 30.0], "elements": "O O O O O Si Si O Si Si Si Si O O O O O O Si O O O Si O Si Si O Si Si O O O O O O Si O O O O Si O O O O Si Si Si O O O Si Si Si O O O O O O O Si O O O Si O O Si Si O O Hf O O O Hf Hf O O O O Hf O O Hf O O Hf O Hf O O O Hf O O O O O Hf Hf O O O O O O O Hf O O O O O O O Hf Hf Hf Hf O O O O O Hf O O Hf Hf O O Hf Hf O O Hf Hf O Hf Hf O O O Ba Ba O Ba O Rb Rb O O Rb Ba O Rb", "tags": "00011101110100101100001110110011101000110001010010101100001001111000111112211211212111211122221112222112222221121112112221112222221211211211122111111111111111", "positions_angstrom": [[0.65, 7.372, 8.828], [7.923, 1.244, 9.057], [8.606, 9.774, 6.044], [2.532, 3.52, 13.005], [3.194, 10.014, 10.837], [7.646, 6.783, 10.313], [7.054, 9.508, 6.486], [6.7, 8.078, 11.011], [7.96, 2.845, 9.397], [6.122, 8.361, 12.549], [3.577, 5.791, 7.419], [4.955, 8.21, 16.957], [9.646, 9.429, 8.352], [1.666, 3.479, 5.492], [8.953, 7.933, 10.341], [0.365, 2.667, 7.59], [0.094, 4.375, 12.292], [0.522, 4.593, 9.702], [6.63, 6.561, 7.222], [2.725, 1.775, 7.113], [2.504, 6.864, 6.82], [7.392, 6.573, 8.666], [3.519, 3.057, 11.798], [1.079, 1.064, 11.713], [6.319, 4.208, 11.453], [6.426, 0.661, 8.794], [5.539, 0.472, 10.103], [9.861, 4.436, 10.835], [10.016, 9.482, 6.783], [9.395, 3.806, 5.719], [9.163, 3.019, 10.47], [8.816, 5.63, 10.816], [6.423, 7.375, 16.99], [0.58, 0.2, 6.6], [4.694, 4.155, 11.747], [1.262, 1.297, 7.603], [8.175, 3.65, 8.032], [7.003, 2.709, 5.793], [6.582, 3.225, 10.134], [2.202, 5.569, 11.402], [0.353, 3.848, 6.443], [1.536, 0.612, 9.032], [5.041, 6.431, 7.511], [4.16, 1.617, 12.096], [3.737, 4.37, 6.673], [3.264, 2.908, 20.058], [5.783, 1.675, 6.102], [3.136, 2.977, 6.108], [7.103, 3.768, 12.739], [4.432, 2.27, 5.375], [4.998, 8.827, 18.533], [7.929, 3.869, 6.446], [2.083, 4.658, 10.013], [1.599, 0.115, 10.605], [6.676, 9.743, 8.059], [6.801, 7.912, 6.317], [5.627, 1.62, 7.737], [6.175, 0.134, 5.66], [5.46, 9.896, 12.42], [0.434, 5.36, 7.06], [0.163, 8.031, 6.367], [10.201, 8.479, 9.534], [0.678, 9.215, 10.604], [7.379, 8.364, 13.567], [3.555, 7.431, 16.982], [0.928, 6.899, 7.273], [2.892, 5.455, 8.85], [7.207, 5.324, 6.335], [4.567, 0.237, 11.37], [1.596, 4.85, 12.818], [2.747, 3.221, 10.351], [1.867, 3.326, 19.338], [1.376, 10.204, 20.338], [1.506, 0.178, 22.612], [10.251, 8.284, 24.622], [9.766, 3.701, 17.644], [8.122, 4.723, 17.294], [3.254, 1.595, 23.096], [5.318, 9.208, 15.761], [10.322, 6.524, 20.992], [6.755, 0.225, 24.567], [4.68, 3.333, 19.348], [10.252, 6.844, 23.099], [1.067, 0.924, 18.761], [5.399, 0.894, 18.662], [10.392, 2.464, 19.23], [5.002, 7.958, 22.808], [6.854, 6.565, 20.971], [7.613, 8.5, 15.566], [3.156, 6.619, 20.972], [5.003, 9.431, 24.197], [8.514, 5.43, 22.613], [3.253, 0.226, 24.568], [8.5, 7.956, 22.811], [5.018, 10.383, 20.383], [3.314, 9.324, 20.54], [10.261, 1.382, 20.982], [6.749, 8.284, 24.625], [5.003, 2.709, 22.805], [6.754, 5.474, 24.568], [5.003, 4.181, 24.196], [3.14, 7.655, 19.158], [3.283, 4.126, 21.139], [10.256, 5.475, 24.572], [3.253, 5.476, 24.57], [3.254, 8.286, 24.623], [8.514, 0.178, 22.613], [1.505, 5.428, 22.613], [10.255, 0.224, 24.57], [6.789, 7.732, 19.179], [10.149, 4.086, 20.428], [8.504, 2.707, 22.81], [8.529, 1.431, 18.996], [1.846, 6.087, 18.812], [8.368, 5.373, 15.573], [1.502, 7.956, 22.812], [6.801, 3.218, 17.28], [1.489, 5.219, 20.524], [3.252, 6.846, 23.098], [6.751, 6.845, 23.099], [1.504, 9.431, 24.198], [7.006, 4.102, 20.207], [6.672, 1.309, 20.956], [1.574, 8.82, 18.777], [5.008, 0.182, 22.612], [10.255, 3.034, 24.62], [8.504, 9.43, 24.198], [6.752, 3.035, 24.621], [1.506, 2.707, 22.808], [1.506, 4.18, 24.197], [8.669, 5.44, 20.576], [3.256, 3.034, 24.622], [10.124, 9.356, 20.576], [6.638, 2.368, 19.153], [6.752, 1.597, 23.097], [8.244, 6.206, 18.724], [9.488, 8.027, 15.774], [8.507, 4.18, 24.197], [5.145, 5.088, 20.549], [4.93, 7.371, 12.862], [8.452, 10.354, 20.437], [10.255, 1.593, 23.096], [5.004, 5.431, 22.611], [3.313, 1.442, 20.771], [7.909, 10.394, 15.743], [10.127, 9.941, 17.271], [0.838, 6.283, 16.504], [8.149, 9.123, 18.71], [4.112, 7.286, 10.559], [5.046, 6.364, 19.12], [9.147, 3.093, 14.283], [5.327, 5.356, 14.59], [6.401, 5.723, 10.833], [6.622, 9.21, 20.672], [10.042, 7.501, 13.012], [5.784, 1.117, 15.92], [1.506, 5.76, 14.078], [8.81, 0.392, 11.77]]}, "structure_after_r2SCAN": {"cell_angstrom": [10.5, 10.5, 30.0], "elements": "O O O O O Si Si O Si Si Si Si O O O O O O Si O O O Si O Si Si O Si Si O O O O O O Si O O O O Si O O O O Si Si Si O O O Si Si Si O O O O O O O Si O O O Si O O Si Si O O Hf O O O Hf Hf O O O O Hf O O Hf O O Hf O Hf O O O Hf O O O O O Hf Hf O O O O O O O Hf O O O O O O O Hf Hf Hf Hf O O O O O Hf O O Hf Hf O O Hf Hf O O Hf Hf O Hf Hf O O O Ba Ba O Ba O Rb Rb O O Rb Ba O Rb", "tags": "00011101110100101100001110110011101000110001010010101100001001111000111112211211212111211122221112222112222221121112112221112222221211211211122111111111111111", "positions_angstrom": [[0.65, 7.372, 8.828], [7.923, 1.244, 9.057], [8.606, 9.774, 6.044], [2.536, 3.524, 13.0], [3.175, 9.996, 10.78], [7.664, 6.77, 10.314], [7.054, 9.508, 6.486], [6.738, 8.068, 11.004], [7.982, 2.84, 9.412], [6.283, 8.49, 12.544], [3.577, 5.791, 7.419], [5.272, 9.306, 16.533], [9.646, 9.429, 8.352], [1.666, 3.479, 5.492], [8.975, 7.882, 10.319], [0.365, 2.667, 7.59], [0.131, 4.379, 12.255], [0.54, 4.612, 9.669], [6.63, 6.561, 7.222], [2.725, 1.775, 7.113], [2.504, 6.864, 6.82], [7.392, 6.573, 8.666], [3.5, 3.051, 11.777], [1.202, 1.126, 11.698], [6.31, 4.209, 11.541], [6.426, 0.661, 8.794], [5.5, 0.517, 10.066], [9.891, 4.431, 10.799], [10.016, 9.482, 6.783], [9.395, 3.806, 5.719], [9.232, 3.0, 10.428], [8.811, 5.582, 10.788], [6.692, 8.389, 16.554], [0.58, 0.2, 6.6], [4.681, 4.156, 11.72], [1.262, 1.297, 7.603], [8.175, 3.65, 8.032], [7.003, 2.709, 5.793], [6.652, 3.235, 10.226], [2.216, 5.559, 11.384], [0.353, 3.848, 6.443], [1.536, 0.612, 9.032], [5.041, 6.431, 7.511], [4.161, 1.621, 12.065], [3.737, 4.37, 6.673], [3.646, 3.903, 19.579], [5.783, 1.675, 6.102], [3.136, 2.977, 6.108], [6.999, 3.715, 12.875], [4.432, 2.27, 5.375], [5.316, 9.824, 18.136], [7.929, 3.869, 6.446], [2.092, 4.658, 9.998], [1.606, 0.117, 10.595], [6.676, 9.743, 8.059], [6.801, 7.912, 6.317], [5.627, 1.62, 7.737], [6.175, 0.134, 5.66], [5.362, 9.851, 12.323], [0.434, 5.36, 7.06], [0.163, 8.031, 6.367], [10.204, 8.487, 9.54], [0.645, 9.254, 10.617], [7.581, 8.914, 13.4], [3.888, 8.491, 16.506], [0.928, 6.899, 7.273], [2.892, 5.455, 8.85], [7.207, 5.324, 6.335], [4.525, 0.241, 11.312], [1.621, 4.866, 12.801], [2.747, 3.221, 10.327], [2.241, 4.31, 18.876], [1.718, 11.194, 19.881], [1.882, 1.168, 22.129], [10.627, 9.274, 24.139], [10.154, 4.666, 17.18], [8.491, 5.667, 16.895], [3.63, 2.585, 22.612], [5.673, 10.344, 15.396], [10.701, 7.508, 20.5], [7.131, 1.215, 24.084], [5.045, 4.332, 18.832], [10.628, 7.833, 22.616], [1.464, 1.909, 18.292], [5.715, 1.868, 18.206], [10.772, 3.436, 18.77], [5.378, 8.948, 22.325], [7.215, 7.534, 20.485], [7.946, 9.54, 15.271], [3.516, 7.614, 20.501], [5.379, 10.421, 23.714], [8.89, 6.42, 22.13], [3.629, 1.216, 24.085], [8.876, 8.946, 22.328], [5.366, 11.364, 19.912], [3.65, 10.321, 20.096], [10.659, 2.357, 20.503], [7.125, 9.274, 24.142], [5.379, 3.699, 22.322], [7.13, 6.464, 24.084], [5.379, 5.171, 23.713], [3.493, 8.658, 18.726], [3.68, 5.116, 20.664], [10.632, 6.465, 24.089], [3.629, 6.466, 24.087], [3.63, 9.276, 24.14], [8.89, 1.168, 22.13], [1.881, 6.418, 22.13], [10.631, 1.214, 24.087], [7.145, 8.713, 18.702], [10.518, 5.068, 19.951], [8.879, 3.697, 22.327], [8.914, 2.406, 18.494], [2.251, 7.045, 18.34], [8.694, 6.224, 15.168], [1.878, 8.946, 22.329], [7.18, 4.152, 16.767], [1.866, 6.19, 20.055], [3.628, 7.836, 22.614], [7.127, 7.835, 22.616], [1.879, 10.421, 23.715], [7.397, 5.089, 19.623], [7.05, 2.295, 20.455], [1.915, 9.785, 18.321], [5.384, 1.172, 22.129], [10.631, 4.024, 24.136], [8.88, 10.42, 23.714], [7.127, 4.025, 24.138], [1.882, 3.696, 22.325], [1.882, 5.17, 23.714], [9.051, 6.43, 20.1], [3.631, 4.024, 24.139], [10.438, 10.35, 20.012], [6.979, 3.302, 18.625], [7.128, 2.587, 22.614], [8.632, 7.227, 18.246], [9.799, 8.976, 15.38], [8.882, 5.17, 23.714], [5.544, 6.064, 20.062], [5.281, 7.379, 13.074], [8.776, 11.345, 19.932], [10.63, 2.583, 22.613], [5.38, 6.421, 22.128], [3.708, 2.446, 20.302], [8.302, 11.439, 15.038], [10.555, 10.898, 16.829], [1.198, 7.284, 16.115], [8.421, 10.139, 18.089], [4.182, 7.186, 10.842], [5.407, 7.322, 18.621], [9.4, 3.526, 14.533], [5.235, 6.118, 15.428], [6.434, 5.715, 10.908], [7.008, 10.187, 20.186], [9.869, 7.387, 12.97], [6.119, 2.252, 15.058], [1.558, 5.82, 14.026], [9.001, 0.68, 12.057]]}, "run_times": ["melt and quench of 2 cells with the learned potential PET-MAD, 64 runs (158 atoms): 2,030 to 7,822 s each on 4 vCPUs (AMD EPYC, Intel Xeon).", "r²SCAN relaxation, 126 runs (158 atoms): 132 to 1,208 s each on 16 vCPUs (AMD EPYC, Intel Xeon).", "HSE06 single point, 4 runs (158 atoms): 403 to 913 s each on 16 vCPUs (AMD EPYC, Intel Xeon)."]}